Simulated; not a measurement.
{"formula": "Sn5TeSe4", "space_group": "I4", "property": "surface energy and band edges", "of": {"face": "(1 1 0)", "termination": "half a plane of SnTe, with SnSe at 1.31 Å beneath it as cut"}, "method": {"name": "r²SCAN+rVV10 on a slab, with HSE06 for the band edges that are marked so", "program": "dft", "known_error": "In our tests on ten faces, ionisation energies were on average 0.4 eV off in HSE06 and 0.8 in r²SCAN, and up to 1.1 and 1.7 too low (MgO), and seven faces' affinities 0.3 and 0.4 eV off on average, and up to 0.9 and 1.2; the surface energy is untested."}, "notes": ["The cut leaves half of one plane on each side, and a face that ends in a whole plane can have very different values.", "The cut breaks 9.6 Sn–Se (2.91 to 3.01 Å) and 4.8 Sn–Te (3.13 Å) bonds per nm², for the two new faces together.", "The slab is bare and stoichiometric. A learned potential (PET-OMat) chose its cut and starting positions, from which r²SCAN+rVV10 relaxed it, with its middle held. A reconstruction may have been missed.", "The remaining notes are on the crystal's structure and ground state.", "The ground state's two gaps alone don't show whether spin–orbit coupling has inverted the bands.", "With spin–orbit coupling a gap in r²SCAN+rVV10 is usually too narrow, unless the bands are inverted, so it needn't be nearer the real one than the gap without."], "caution": "Some of these results are doubtful; see the notes after them.", "structure": {"cell": {"a": 9.589, "c": 6.144}, "sites": [["Sn", "2a", 0, 0, 0], ["Sn", "8c", 0.1083, 0.3071, 0.5275], ["Te", "2a", 0, 0, 0.489], ["Se", "8c", 0.1074, 0.2948, 0.9859]], "relaxed_in": "r²SCAN+rVV10", "starting_structure": "a calculated one from the Alexandria database", "slab": {"atoms": 60, "thickness_A": 20.3, "surface_cell": {"a": 6.14, "b": 13.56, "gamma": 90.0}}}, "values": {"surface_energy_J_per_m2": 0.38, "ionisation_energy_eV": 4.42, "electron_affinity_eV": 3.97, "ionisation_energy_hse06_eV": 4.42, "electron_affinity_hse06_eV": 3.87, "gap_at_face_eV": 0.45, "tensile_surface_stress_averaged_over_directions_N_per_m": 0.1, "outer_atoms_move_out_from_slab_middle_A": {"Sn": -0.18, "Te": 0.05}}, "ground_state": {"method": "r²SCAN+rVV10", "program": "dft", "energy_above_hull_meV_per_atom": 44, "magnetic_order": "none"}, "notes_on_the_results": {"notes": ["The values leave out spin–orbit coupling, which takes the crystal's gap from 0.45 to 0.28 eV, and can move both band edges. If it inverts the bands, the real face may have states that cross the gap.", "Another cut of this face, which the learned potential puts about as low or lower, wasn't calculated to the end or failed a check.", "The remaining notes are on the crystal's structure and ground state.", "In r²SCAN+rVV10, a gap as narrow as this crystal's is often half the real one, or less."]}, "run_times": {"this_property": ["The learned potential PET-OMat, first guess at the structure, which DFT may not use (10 atoms): 14 s on 4 vCPUs (Intel Xeon).", "The learned potential PET-OMat, screening and relaxations of candidate slabs, 3 runs (at most 128 atoms): from 57 s (1 face) to 3.0 min (14 faces) on 16 vCPUs, summing to 5.7 min.", "r²SCAN+rVV10 relaxation in a fixed cell, 9 runs (cell with vacuum): from 31 s (30 atoms, 12 k-points, 7 steps) to 3.4 min (100 atoms, 8 k-points, 6 steps) on 16 vCPUs, summing to 14 min.", "r²SCAN+rVV10 single point, 15 runs: from 13 s (30 atoms, 6 k-points, cell with vacuum) to 2.6 min (100 atoms, 10 k-points, cell with vacuum) on 16 vCPUs, summing to 11 min.", "r²SCAN+rVV10 single point, 3 runs (10 atoms): from 13 s (5×5×5 k-mesh) to 36 s (120 k-points) on 4 vCPUs (AMD EPYC), summing to 81 s.", "r²SCAN+rVV10 single point with band energies, 4 runs (cell with vacuum): from 90 s (50 atoms, 15 k-points, bands at 14 k-points) to 5.2 min (100 atoms, 10 k-points, bands at 10 k-points) on 16 vCPUs (AMD EPYC), summing to 11 min.", "r²SCAN+rVV10 single point with band energies (10 atoms, 81 k-points, bands at 1 k-point): 7 s on 4 vCPUs (AMD EPYC).", "HSE06 single point with band energies (10 atoms, 81 k-points, bands at 3 k-points): 44 s on 16 vCPUs (Intel Xeon).", "HSE06 single point, 4 runs (cell with vacuum): from 83 s (30 atoms, 6 k-points) to 4.6 min (40 atoms, 9 k-points) on 16 vCPUs (AMD EPYC), summing to 13 min.", "Together these used 15 vCPU-hours.", "These runs were for 5 cuts of its faces together."]}}